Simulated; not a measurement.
{"step": "HI* → H* + I*", "covered_by": "PhEt*, 3 in the cell, or 1.7 a nm²", "abbreviations": {"PhEt": "ethylbenzene, C8H10"}, "face": "Mo(110)", "about": "Part of a network of reactions for the thermal atomic layer deposition of Mo on itself. The slab was cut from the crystal at rev-vdW-DF2's lattice (a = 3.149 Å), and is 6.7 Å thick, with its lowest 50% of atoms held. In rev-vdW-DF2's tests of this slab with Cl, CO and an adatom, a finer k-mesh than the energies' moved an energy of adsorption by up to 0.03 eV (1.5%), a wider cell (where the site was the same) by 0.02 eV (0.8%), and more held layers by 0.02 eV (0.9%), where the percentages are of those energies' mean size. ", "method": "Plane-wave PAW DFT in our DFT code. rev-vdW-DF2 made the structures and vibrations, from starts that learned potentials proposed, and r²SCAN+rVV10, optB88-vdW and RPBE are single points on those structures. optB88-vdW is close kin to rev-vdW-DF2, so their agreement shows little. RPBE has no dispersion, so it binds large fragments too weakly, to the slab and to each other. A star marks what is adsorbed. Energies are electronic, with no zero-point energy unless they say so. PET-MAD ran with D3 dispersion. The slab is Mo100, with its lowest 50 atoms held, in a cell of 1.75 nm² by 25 Å, with a dipole correction. Its k-mesh is 2×2 shifted for structures and 3×3 for energies, which are extrapolated from a Gaussian smearing of 0.2 eV. Each energy had a search for lower electronic states. rev-vdW-DF2's also tested for a magnet, and the other methods have spin only where it found one. In a bond or a structure the slab's atoms are marked (s) and the layer's (l), and z is from the slab's highest atom under the layer alone. Atoms count as bonded within 1.22 times the sum of their covalent radii plus 0.1 Å, and hollows of different stacking aren't told apart. Wavenumbers are with the slab held still, so by the reduced mass the stretch of a bond to one of its atoms is too low, by up to about half where that atom is much the lighter. The layer is held still too, so the stretch of a heavy atom's bond to one of its light atoms can be several times too low. The layer's copies are spectators, and whatever the equation names is added to them. Every structure has that same count, which stay whole on the slab but are arranged anew, and its energy is taken against the layer alone, as its own search arranged it, which needn't be the lowest way. What is added can squeeze the spectators into the rest of a small cell, which can cost more than on a wide face at this coverage. Only a metal atom that is added, bare or in a complex, may bond to spectators, and not if one of its ligands is their like. Any other bond to one counts as another species, and so as another step. Whether such a layer would form, or last at a process's temperature, isn't tested here. Each reactant and product is at its lowest found, in a cell of its own with the whole layer.", "the_layer_alone_in_rev-vdW-DF2": {"copies_by_their_bonds": {"C to 1 Mo (×3); C to 2 Mo (×2); C to 3 Mo": 3}}, "search": "The learned potential PET-MAD began 18 scans and 40 guesses with the bonds half made, tried tops in 112 further arrangements of the spectators, and refined the lowest. DFT tried 3 of its lowest paths, and a lower one may exist. Moves between sites, of the spectators too, are taken to be faster than the step.", "known_errors": ["Against 15 barriers of small molecules on Ru, Rh, Ir and NiAl, derived from measurements (three are those of functionals that match molecular beams, one of them RPBE), the mean absolute error was 0.41 eV (46% of the mean size) in rev-vdW-DF2, 0.50 (55%) in r²SCAN+rVV10, 0.35 (39%) in optB88-vdW and 0.16 (18%) in RPBE. On average rev-vdW-DF2 put the 7 from the gas 0.56 eV (77%) too low, the 5 splittings on the surface 0.29 eV (31%) too low and the 3 recombinations 0.28 eV (22%) too high. In rev-vdW-DF2, 29 differences between them of over 0.2 eV (0.87 on average) were 58% off, and 86% had the right sign. So rev-vdW-DF2 missed our pass mark (0.2 eV and 25%, with differences under 50% off and 85% right in sign). RPBE met it. Trends between faces are barely tested. No measured case had a halogen, a precursor or a large ligand, or was on Mo or a silicide.", "That check is of clean faces. Among spectators only two values were checked, water's binding among O on Ru and CO's barrier to burning among O on Rh (with 0.44 of a layer, against the measured 0.5), and the mean absolute error was 0.18 eV (20% of the mean size) in rev-vdW-DF2, 0.33 (37%) in r²SCAN+rVV10, 0.18 (21%) in optB88-vdW and 0.27 (30%) in RPBE. These are too few for a pass.", "A lower arrangement may exist. A fragment that is no step's reactant has seldom had such a start.", "Of 161 random states and tops on covered faces, a search twice as long from another seed found one lower by over 0.1 eV for 29 (18%), by 1.12 eV at most, and only a higher one for 25. It found one for 1 of the 2 that had none.", "In 14 random cases with no spin in the narrower cells, VASP's r²SCAN+rVV10 gave the saddles' heights over their two ends within 0.008 eV of this program's on average (1.0% of their mean size), and 0.04 eV at worst."], "outcome": "The top is a saddle that was converged on DFT's forces, with a negative curvature along its mode. DFT relaxations from its two sides gave the structures before and after it. Those could stop at 0.05 eV/Å, so either may be a shelf and no true minimum. The saddle's mode hardly changes the reacting I–H distance, so it's mainly another motion, such as a turn, a slide or an approach to the slab.", "top_above_the_reactants_eV": {"covered": {"rev-vdW-DF2": 0.03, "r²SCAN+rVV10": 0.03, "optB88-vdW": 0.03, "RPBE": 0.03, "range": "0.00 eV, of values near zero (0.00 eV without RPBE)"}, "clean": {"rev-vdW-DF2": 0.02, "r²SCAN+rVV10": 0.01, "optB88-vdW": 0.03, "RPBE": 0.04}}, "top_above_the_free_molecule_eV": {"covered": {"rev-vdW-DF2": -0.83, "r²SCAN+rVV10": -0.9, "optB88-vdW": -0.82, "RPBE": 0.02, "range": "0.92 eV, 143% of their mean size (0.08 eV without RPBE)", "signs": "too near zero to tell"}, "clean": {"rev-vdW-DF2": -0.89, "r²SCAN+rVV10": -0.99, "optB88-vdW": -0.86, "RPBE": -0.27}}, "top_above_the_products_eV": {"covered": {"rev-vdW-DF2": 2.56, "r²SCAN+rVV10": 2.79, "optB88-vdW": 2.56, "RPBE": 2.6, "range": "0.23 eV, 9% of their mean size (0.23 eV without RPBE)"}, "clean": {"rev-vdW-DF2": 2.46, "r²SCAN+rVV10": 2.68, "optB88-vdW": 2.46, "RPBE": 2.41}}, "reaction_energy_eV": {"covered": {"rev-vdW-DF2": -2.53, "r²SCAN+rVV10": -2.76, "optB88-vdW": -2.52, "RPBE": -2.57, "range": "0.24 eV, 9% of their mean size (0.24 eV without RPBE)", "signs": "agree"}, "clean": {"rev-vdW-DF2": -2.44, "r²SCAN+rVV10": -2.66, "optB88-vdW": -2.44, "RPBE": -2.37}}, "rise_of_the_top_from_the_clean_face_eV": {"rev-vdW-DF2": 0.07, "r²SCAN+rVV10": 0.09, "optB88-vdW": 0.04, "RPBE": 0.29, "range": "0.25 eV, 204% of their mean size (0.05 eV without RPBE)", "signs": "agree"}, "rates": {"about": "By transition-state theory, at kT/h over the highest in free energy of the top and the two sides, with no tunnelling, diffusion or count of equivalent paths. Where two fragments meet, a constant is per site, and is to be multiplied by both coverages. The adsorbate's atoms vibrate harmonically on a rigid slab, with imaginary modes and those under 50 cm⁻¹ raised to that, which understates the entropy of what is loosely bound. They leave out the layer's own vibrations and the entropy of its arrangements.", "°C": [200, 300, 400], "forward": {"rev-vdW-DF2_zero_point_change_to_the_top_eV": -0.02, "rev-vdW-DF2_prefactor_over_the_top_at_300_°C_per_s": "2.3e+12", "log10_rate_constant_per_s": {"rev-vdW-DF2": [12.3, 12.3, 12.3], "r²SCAN+rVV10": [12.3, 12.3, 12.3], "optB88-vdW": [12.2, 12.3, 12.3], "RPBE": [12.3, 12.3, 12.4], "range": [0.1, 0.0, 0.1], "range_without_RPBE": [0.1, 0.0, 0.0]}}, "backward": {"rev-vdW-DF2_zero_point_change_to_the_top_eV": -0.08, "rev-vdW-DF2_prefactor_over_the_top_at_300_°C_per_s": "6.9e+12", "log10_rate_constant_per_s": {"rev-vdW-DF2": [-13.7, -9.0, -5.7], "r²SCAN+rVV10": [-16.2, -11.0, -7.4], "optB88-vdW": [-13.6, -9.0, -5.7], "RPBE": [-14.1, -9.4, -6.0], "range": [2.6, 2.0, 1.7], "range_without_RPBE": [2.6, 2.0, 1.7]}}, "from_the_gas": {"about": "Of an ideal gas that is trapped at every collision, and then either leaves or takes this step, on 15 sites a nm². It assumes a free way to where the path begins, which may be a ready hole in the layer, so the real chance may be orders of magnitude lower.", "collisions_per_site_and_s_at_10_Pa": [7100.0, 6500.0, 6000.0], "log10_chance_per_collision_if_the_way_in_is_free": {"rev-vdW-DF2": [0.0, 0.0, 0.0], "r²SCAN+rVV10": [0.0, 0.0, 0.0], "optB88-vdW": [0.0, 0.0, 0.0], "RPBE": [-2.7, -2.6, -2.6], "range": [2.7, 2.6, 2.6], "range_without_RPBE": [0.0, 0.0, 0.0]}}}, "in_rev-vdW-DF2": {"apart": {"HI*": "I to 3 Mo", "H*": "H to 3 Mo", "I*": "I to 3 Mo"}, "along_the_path": {"before": {"eV_against_the_top_on_the_structures_mesh": -0.03, "parting_I1–H2_Å": 1.84, "bonded": "I to 3 Mo"}, "top": {"eV_against_the_top_on_the_structures_mesh": 0.0, "parting_I1–H2_Å": 1.9, "bonded": "I to 3 Mo"}, "after": {"eV_against_the_top_on_the_structures_mesh": -2.56, "parting_I1–H2_Å": 3.21, "bonded": "I to 3 Mo; H to 3 Mo"}}, "at_the_top": {"bonds_to_the_slab_Å": {"I1–Mo(s)": [2.85, 2.94, 2.99]}, "own_bonds_Å": {"I1–H2": 1.9}, "bader_charge_e": -0.36, "bader_charges_e": {"I1": -0.15, "H2": -0.21}, "work_function_eV": {"the_layer_alone": 3.58, "with_it": 3.66}, "wavenumbers_cm-1": "44i 44 98 212 350 934", "to_the_nearest_spectators_Å": ["H2–H(l) 2.14", "I1–H(l) 3.19", "I1–H(l) 3.29"], "structure_Å": "I1 0.00 0.00 2.23; H2 1.31 -0.56 3.49; Mo(s) -1.41 -1.08 -0.18; Mo(s) 1.35 -1.12 -0.12; Mo(s) 0.43 1.50 -0.15; H(l) 3.18 -1.11 2.60; H(l) -2.42 -1.98 2.84; H(l) -2.07 2.55 2.45"}}, "notes": ["Some of the clean face's values are from a cell of another width.", "On the clean face, the saddle's mode hardly changes the reacting I–H distance, so it's mainly another motion, such as a turn, a slide or an approach to the slab."], "doubts": ["The barrier to getting through the layer from the gas has no estimate here, and may be what limits this step.", "Some of these results are doubtful; see the notes after them."], "notes_on_the_results": {"doubts": ["In rev-vdW-DF2 1 of 5 starts of HI* on the clean face didn't stay as they were. The lowest of those became H* + I*, 2.49 eV below the given state, which may be short-lived."]}, "run_times": ["a search for a fragment's layers with the learned potential PET-MAD (226 atoms): 3,383 s on 16 vCPUs (AMD EPYC).", "anneals by molecular dynamics, and relaxations with a learned potential, and not DFT (154 atoms): 136 s on one shared H100.", "relaxations with a learned potential, and not DFT (154 atoms): 2 s on one shared H100.", "rev-vdW-DF2 relaxation of a slab in our DFT code, 5 runs (154 atoms): 256 to 524 s each on 16 vCPUs (AMD EPYC, Intel Xeon).", "a run of our DFT code that needed more memory, 2 runs (154 to 156 atoms): 186 to 622 s each on 16 vCPUs (AMD EPYC, Intel Xeon).", "rev-vdW-DF2 single point on a slab in our DFT code, with a search for lower electronic states, 2 runs (154 to 156 atoms): 253 to 259 s each on 32 vCPUs (AMD EPYC).", "a search for a fragment's poses with the learned potential PET-MAD (102 atoms): 227 s on 16 vCPUs (Intel Xeon).", "a search for a step's saddles with the learned potential PET-MAD, 2 runs (102 to 156 atoms): 1,050 to 3,425 s each on 16 vCPUs (AMD EPYC, Intel Xeon).", "a search for a fragment's poses among spectators with the learned potential PET-MAD (156 atoms): 611 s on 16 vCPUs (AMD EPYC).", "rev-vdW-DF2 search for a saddle and its ends in our DFT code, with the learned potential PET-MAD choosing the steps (156 atoms): 2,398 s on 16 vCPUs (AMD EPYC).", "rev-vdW-DF2 single point on a slab in our DFT code, with a search for lower electronic states, 2 runs (154 atoms): 61 to 548 s each on 16 vCPUs (AMD EPYC).", "r²SCAN+rVV10 single point on a slab in our DFT code, with a search for lower electronic states, 2 runs (154 to 156 atoms): 332 to 732 s each on 16 vCPUs (AMD EPYC, Intel Xeon).", "optB88-vdW single point on a slab in our DFT code, with a search for lower electronic states, 2 runs (154 to 156 atoms): 117 to 182 s each on 16 vCPUs (AMD EPYC).", "RPBE single point on a slab in our DFT code, with a search for lower electronic states, 2 runs (154 to 156 atoms): 88 to 121 s each on 16 vCPUs (AMD EPYC).", "rev-vdW-DF2 force constants of an adsorbate by finite differences in our DFT code (156 atoms): 619 s on 16 vCPUs (Intel Xeon)."]}